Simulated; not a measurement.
{"material": "RhSi on BeTe(110)", "family": "semiconductors under one contact", "design": {"semiconductor": "BeTe", "face": "(110)", "contact": "RhSi"}, "name": "RhSi on BeTe(110)", "semiconductor": "BeTe", "semiconductor_face": "(110)", "contact": "RhSi", "contact_structure": "FeSi type", "contact_space_group": "P2_13", "spin": "none, so any magnetic order is left out", "terminating_element": null, "segregated_element": null, "method": "Periodic cells of alternating semiconductor and contact, each with two interfaces and its own orientation of the contact, which takes the strain. The learned potential PET-MAD chose each cell's endings and arrangement. Our DFT code then relaxed all but the semiconductor's middle in r²SCAN (PAW, 480 eV). A barrier joins r²SCAN's Fermi level to the bulk's HSE06 band edges through the electrostatic potential in that middle, with spin–orbit coupling in the valence edge. It and the interface energy are means of the cell's two interfaces. The interface energy is against the bulk semiconductor and the strained contact, whose strain energy is the learned potential's, at the chemical potentials given, which are in the middle of any range that is left free, and against the pure element for any added atoms. That with no reservoir has each cell at the potentials that favour it least, of those that the two crystals allow. A relaxation has settled once its forces are under 0.12 eV/Å and the next step promises under 0.03 eV, or once they are under 0.35 eV/Å and two steps have gained under 0.03 eV.", "check_against_measurements": {"summary": "The calculated electron barriers were compared with 84 published values, for cleanly laid metals and a few silicides on 16 semiconductors, and their difference between two semiconductors under one contact was 0.42 eV off (root mean square), or 0.38 eV without two partly finished cases. Diamond, SiC, GaN and ZnO were then set aside, as their barriers had been 0.6 to 1.2 eV off in separate checks of changing the contact, and on the other eleven it was 0.30 eV off, against 0.58 eV for predicting none, with barriers that were 0.16 eV too low on average, and nearly 0.4 eV on ZnS, ZnTe and CdTe. The difference between two contacts on one III–V crystal was worse than predicting none, and so was that between two nitrides or other such compounds on Si or Ge. On Ge, counting a later comparison, six of the seven contacts that were calculated under 0.35 eV measure 0.49 to 0.60. The ordered alloys, InAs, GaSb, AlSb, AlP, BP, BAs, BeTe, CdSe, the polar faces of CdS, compound contacts on any of these but Si and Ge, hole barriers, interface energies and the effect of changing the face are unchecked.", "properties": {"electron barrier": {"bar": "missed, with an error in a change of 0.42 eV, against a bar of 0.40 and 1.50 for predicting no change, once two partly finished cases are counted", "least_change_taken_as_resolved": "0.45 eV"}}, "failed": {"a barrier's change between two contacts on one III–V crystal": "an error in a change of 0.22 eV, against a bar of 0.40 and 0.17 for predicting no change", "a barrier's change between two nitrides or other such compounds on Si or Ge": "an error in a change of 0.36 eV, against a bar of 0.40 and 0.26 for predicting no change"}}, "notes": ["every interface is clean and at 0 K; the search lets the outer 3 to 4 Å of each crystal mix, which for a reactive metal can take up most or all of the contact, as that may be only 11 Å thick", "the search is short and can miss the lowest arrangement, and the barriers have no image lowering or band bending", "the k-mesh is shifted to leave out the zone's centre, so states at a band's very edge aren't sampled; a negative barrier means that the Fermi level lies in the band, and its size is rough", "VASP supplied the band edges' small steps from the k-mesh to the true extrema, and the spin–orbit shift"], "electron_barrier_eV": 1.85, "hole_barrier_eV": 0.56, "hse06_band_gap_eV": 2.41, "interface_energy_J_per_m2": 1.51, "interface_energy_with_no_reservoir_J_per_m2": 2.09, "values_are": "means over the cells", "cells_without_a_result": 0, "barrier_standard_error_eV": 0.08, "barrier_standard_error_is": "from the 0.14 eV by which such a contact's cells usually scatter", "chemical_potentials_against_the_elements_eV": {"Be": -0.47, "Te": -0.47, "Rh": -0.81, "Si": -0.81}, "cells": [{"contact_face": "(110)", "contact_strains_percent": [-1.3, -1.3], "area_angstrom2": 90.6, "formula": "Be51Rh47Si39Te52", "electron_barrier_eV": 1.88, "hole_barrier_eV": 0.53, "interface_energy_J_per_m2": 1.47, "rough_electron_barriers_at_the_semiconductors_upper_and_lower_faces_from_the_field_in_its_middle_eV": [1.72, 2.04], "k_mesh": [4, 2, 1], "largest_force_eV_per_angstrom": 0.057, "relaxation_settled": true, "thickest_mixed_layer_angstrom": 0.5, "contact_atoms": 86, "contact_atoms_over_3.6_angstrom_from_the_semiconductors": 46, "structure_from_the_learned_potential": {"lattice_angstrom": [[8.005, 0.0, 0.0], [0.0, 11.32, 0.0], [0.499, -2.167, 38.879]], "species": ["Si", "Si", "Si", "Si", "Si", "Si", "Rh", "Rh", "Rh", "Si", "Si", "Si", "Rh", "Rh", "Rh", "Rh", "Rh", "Rh", "Be", "Si", "Rh", "Rh", "Si", "Rh", "Be", "Be", "Te", "Be", "Te", "Te", "Te", "Te", "Te", "Te", "Te", "Be", "Be", "Be", "Be", "Be", "Be", "Be", "Be", "Te", "Te", "Te", "Te", "Te", "Te", "Te", "Te", "Be", "Be", "Be", "Be", "Te", "Te", "Te", "Te", "Be", "Be", "Be", "Be", "Te", "Te", "Te", "Te", "Be", "Be", "Be", "Be", "Te", "Te", "Te", "Te", "Be", "Be", "Be", "Be", "Te", "Te", "Te", "Te", "Be", "Be", "Be", "Be", "Te", "Te", "Te", "Te", "Be", "Be", "Be", "Be", "Te", "Te", "Te", "Te", "Be", "Be", "Be", "Be", "Te", "Te", "Te", "Te", "Be", "Be", "Be", "Be", "Be", "Be", "Be", "Te", "Be", "Te", "Te", "Te", "Te", "Te", "Te", "Be", "Be", "Te", "Rh", "Rh", "Si", "Be", "Rh", "Rh", "Rh", "Rh", "Rh", "Rh", "Si", "Si", "Si", "Rh", "Rh", "Rh", "Si", "Si", "Si", "Si", "Si", "Si", "Si", "Si", "Si", "Rh", "Rh", "Rh", "Rh", "Rh", "Rh", "Rh", "Rh", "Rh", "Rh", "Rh", "Rh", "Si", "Si", "Si", "Si", "Si", "Si", "Si", "Si", "Si", "Si", "Si", "Si", "Rh", "Rh", "Rh", "Rh", "Rh", "Rh", "Rh", "Rh", "Rh", "Rh", "Rh", "Rh", "Si", "Si", "Si"], "cartesian_positions_angstrom": [[1.854, 9.838, -16.648], [4.483, 6.076, -16.63], [7.177, 2.313, -16.595], [4.465, 3.18, -16.197], [1.776, 6.984, -16.199], [7.115, 10.752, -16.203], [7.931, 8.465, -15.663], [2.606, 4.668, -15.638], [5.264, 0.877, -15.654], [4.461, 9.863, -15.461], [7.074, 6.161, -15.41], [1.782, 2.375, -15.355], [5.268, 7.689, -14.91], [7.919, 3.964, -14.889], [2.647, 0.157, -14.882], [7.915, 1.102, -14.707], [5.226, 4.876, -14.672], [2.55, 8.637, -14.591], [6.135, 2.643, -14.328], [0.835, 10.219, -14.06], [3.788, 2.599, -13.97], [6.38, 10.153, -13.98], [3.434, 6.425, -13.958], [1.005, 6.421, -13.943], [7.161, 7.899, -13.56], [2.103, 4.279, -13.428], [4.414, 0.291, -12.967], [1.417, 8.004, -12.426], [0.12, 4.553, -12.228], [4.229, 4.48, -12.166], [7.823, 9.762, -11.741], [2.002, 1.488, -10.115], [2.017, 7.125, -10.104], [5.973, 7.135, -10.081], [6.05, 1.531, -10.052], [7.962, 5.786, -9.937], [4.034, 5.762, -9.879], [0.014, 11.447, -9.821], [4.02, 0.396, -9.549], [1.985, 2.795, -8.054], [6.011, 8.45, -8.035], [1.998, 8.492, -8.035], [6.019, 2.849, -8.013], [0.013, 4.264, -8.026], [3.986, 4.235, -8.006], [4.013, 9.89, -8.009], [8.006, 9.887, -7.969], [6.004, 7.075, -6.004], [6.004, 1.415, -6.004], [2.001, 7.075, -6.004], [2.001, 1.415, -6.004], [0.0, 0.0, -6.004], [0.0, 5.66, -6.004], [4.002, 0.0, -6.004], [4.002, 5.66, -6.004], [0.0, 9.905, -4.002], [0.0, 4.245, -4.002], [4.002, 9.905, -4.002], [4.002, 4.245, -4.002], [2.001, 2.83, -4.002], [2.001, 8.49, -4.002], [6.004, 2.83, -4.002], [6.004, 8.49, -4.002], [2.001, 1.415, -2.001], [2.001, 7.075, -2.001], [6.004, 1.415, -2.001], [6.004, 7.075, -2.001], [4.002, 5.66, -2.001], [4.002, 0.0, -2.001], [0.0, 5.66, -2.001], [0.0, 0.0, -2.001], [4.002, 4.245, 0.0], [4.002, 9.905, 0.0], [0.0, 4.245, 0.0], [0.0, 9.905, 0.0], [6.004, 8.49, 0.0], [6.004, 2.83, 0.0], [2.001, 8.49, 0.0], [2.001, 2.83, 0.0], [6.004, 7.075, 2.001], [6.004, 1.415, 2.001], [2.001, 7.075, 2.001], [2.001, 1.415, 2.001], [0.0, 0.0, 2.001], [0.0, 5.66, 2.001], [4.002, 0.0, 2.001], [4.002, 5.66, 2.001], [0.0, 9.905, 4.002], [0.0, 4.245, 4.002], [4.002, 9.905, 4.002], [4.002, 4.245, 4.002], [2.001, 2.83, 4.002], [2.001, 8.49, 4.002], [6.004, 2.83, 4.002], [6.004, 8.49, 4.002], [2.001, 1.415, 6.004], [2.001, 7.075, 6.004], [6.004, 1.415, 6.004], [6.004, 7.075, 6.004], [4.002, 5.66, 6.004], [4.002, 0.0, 6.004], [0.0, 5.66, 6.004], [0.0, 0.0, 6.004], [4.006, 4.26, 7.96], [8.001, 9.826, 7.979], [3.999, 9.858, 7.993], [0.004, 4.307, 8.025], [1.985, 2.892, 7.983], [6.033, 2.836, 8.007], [2.009, 8.438, 8.067], [5.974, 8.437, 8.082], [7.968, 0.203, 9.597], [4.066, 11.412, 9.802], [3.937, 5.874, 9.795], [2.009, 1.387, 9.976], [0.014, 5.744, 10.069], [6.036, 1.44, 10.018], [5.985, 7.118, 10.195], [1.996, 7.23, 10.202], [4.018, 4.13, 11.564], [7.917, 3.967, 11.806], [3.933, 10.557, 12.18], [2.574, 2.166, 12.279], [5.142, 6.785, 12.807], [7.784, 9.782, 12.858], [3.223, 8.177, 13.21], [5.876, 4.406, 13.311], [2.364, 5.988, 13.466], [5.065, 2.154, 13.668], [5.772, 11.225, 14.025], [0.556, 7.545, 14.05], [3.181, 3.756, 14.028], [3.122, 0.896, 14.078], [0.521, 4.689, 14.226], [5.872, 8.386, 14.285], [6.732, 6.179, 14.735], [1.365, 2.326, 14.684], [4.016, 9.846, 14.914], [1.522, 10.005, 14.912], [4.29, 6.161, 14.966], [7.014, 2.347, 15.027], [7.685, 11.442, 15.459], [2.411, 7.742, 15.479], [5.078, 3.91, 15.53], [5.016, 1.077, 15.944], [7.655, 8.612, 15.988], [2.309, 4.823, 15.995], [5.036, 7.772, 16.578], [2.277, 0.24, 16.531], [7.676, 3.983, 16.608], [5.818, 10.099, 16.657], [3.118, 2.467, 16.526], [0.456, 6.268, 16.6], [3.139, 9.355, 17.224], [0.453, 1.807, 17.388], [5.806, 5.564, 17.31], [0.476, 10.282, 17.609], [5.77, 2.736, 17.612], [3.13, 6.528, 17.561], [6.907, 8.006, 18.268], [4.193, 0.476, 18.266], [1.607, 4.242, 18.27], [1.342, 8.013, 18.254], [6.673, 0.464, 18.291], [4.015, 4.242, 18.272], [2.338, 1.996, 18.882], [7.674, 5.773, 18.884], [4.989, 9.563, 18.886], [2.321, 10.495, 19.325], [7.648, 2.935, 19.368], [4.985, 6.713, 19.316], [7.666, 9.644, 19.947], [4.982, 2.103, 19.951], [2.311, 5.879, 19.938], [0.472, 0.624, 19.998], [5.8, 4.424, 19.961], [3.141, 8.198, 19.893], [5.818, 11.229, 20.606], [3.142, 3.683, 20.626], [0.482, 7.465, 20.613], [3.14, 0.86, 20.925], [0.457, 4.618, 20.914], [5.799, 8.387, 20.9], [1.618, 9.897, 21.621], [6.867, 2.368, 21.642], [4.182, 6.144, 21.603], [4.008, 9.903, 21.612], [1.316, 2.331, 21.672], [6.648, 6.118, 21.629]]}, "structure_relaxed_in_r2scan": {"lattice_angstrom": [[8.005, 0.0, 0.0], [0.0, 11.32, 0.0], [0.52, -2.125, 38.87]], "species": ["Si", "Si", "Si", "Si", "Si", "Si", "Rh", "Rh", "Rh", "Si", "Si", "Si", "Rh", "Rh", "Rh", "Rh", "Rh", "Rh", "Be", "Si", "Rh", "Rh", "Si", "Rh", "Be", "Be", "Te", "Be", "Te", "Te", "Te", "Te", "Te", "Te", "Te", "Be", "Be", "Be", "Be", "Be", "Be", "Be", "Be", "Te", "Te", "Te", "Te", "Te", "Te", "Te", "Te", "Be", "Be", "Be", "Be", "Te", "Te", "Te", "Te", "Be", "Be", "Be", "Be", "Te", "Te", "Te", "Te", "Be", "Be", "Be", "Be", "Te", "Te", "Te", "Te", "Be", "Be", "Be", "Be", "Te", "Te", "Te", "Te", "Be", "Be", "Be", "Be", "Te", "Te", "Te", "Te", "Be", "Be", "Be", "Be", "Te", "Te", "Te", "Te", "Be", "Be", "Be", "Be", "Te", "Te", "Te", "Te", "Be", "Be", "Be", "Be", "Be", "Be", "Be", "Te", "Be", "Te", "Te", "Te", "Te", "Te", "Te", "Be", "Be", "Te", "Rh", "Rh", "Si", "Be", "Rh", "Rh", "Rh", "Rh", "Rh", "Rh", "Si", "Si", "Si", "Rh", "Rh", "Rh", "Si", "Si", "Si", "Si", "Si", "Si", "Si", "Si", "Si", "Rh", "Rh", "Rh", "Rh", "Rh", "Rh", "Rh", "Rh", "Rh", "Rh", "Rh", "Rh", "Si", "Si", "Si", "Si", "Si", "Si", "Si", "Si", "Si", "Si", "Si", "Si", "Rh", "Rh", "Rh", "Rh", "Rh", "Rh", "Rh", "Rh", "Rh", "Rh", "Rh", "Rh", "Si", "Si", "Si"], "cartesian_positions_angstrom": [[1.823, 9.826, -16.654], [4.459, 6.079, -16.647], [7.159, 2.311, -16.608], [4.46, 3.178, -16.214], [1.787, 6.992, -16.213], [7.097, 10.74, -16.216], [7.93, 8.474, -15.678], [2.619, 4.684, -15.653], [5.249, 0.888, -15.619], [4.47, 9.854, -15.507], [7.066, 6.162, -15.461], [1.756, 2.368, -15.424], [5.257, 7.689, -14.923], [7.92, 3.968, -14.94], [2.636, 0.186, -14.904], [7.874, 1.092, -14.703], [5.196, 4.896, -14.66], [2.545, 8.671, -14.606], [6.114, 2.688, -14.318], [0.829, 10.234, -14.059], [3.733, 2.632, -14.007], [6.381, 10.126, -13.985], [3.417, 6.442, -13.983], [0.991, 6.431, -13.975], [7.186, 7.882, -13.561], [2.08, 4.32, -13.427], [4.43, 0.318, -13.016], [1.417, 8.023, -12.446], [0.07, 4.53, -12.253], [4.208, 4.436, -12.169], [7.784, 9.744, -11.719], [2.006, 1.476, -10.1], [2.007, 7.118, -10.108], [5.976, 7.14, -10.077], [6.046, 1.509, -10.03], [7.958, 5.783, -9.931], [4.025, 5.791, -9.86], [0.02, 11.452, -9.8], [4.017, 0.38, -9.516], [1.99, 2.8, -8.047], [6.013, 8.447, -8.026], [1.99, 8.487, -8.032], [6.021, 2.851, -8.007], [0.015, 4.261, -8.027], [3.99, 4.238, -8.012], [4.01, 9.872, -7.998], [8.002, 9.882, -7.962], [6.004, 7.075, -6.004], [6.004, 1.415, -6.004], [2.001, 7.075, -6.004], [2.001, 1.415, -6.004], [0.0, 0.0, -6.004], [0.0, 5.66, -6.004], [4.002, 0.0, -6.004], [4.002, 5.66, -6.004], [0.0, 9.905, -4.002], [0.0, 4.245, -4.002], [4.002, 9.905, -4.002], [4.002, 4.245, -4.002], [2.001, 2.83, -4.002], [2.001, 8.49, -4.002], [6.004, 2.83, -4.002], [6.004, 8.49, -4.002], [2.001, 1.415, -2.001], [2.001, 7.075, -2.001], [6.004, 1.415, -2.001], [6.004, 7.075, -2.001], [4.002, 5.66, -2.001], [4.002, 0.0, -2.001], [0.0, 5.66, -2.001], [0.0, 0.0, -2.001], [4.002, 4.245, 0.0], [4.002, 9.905, 0.0], [0.0, 4.245, 0.0], [0.0, 9.905, 0.0], [6.004, 8.49, 0.0], [6.004, 2.83, 0.0], [2.001, 8.49, 0.0], [2.001, 2.83, 0.0], [6.004, 7.075, 2.001], [6.004, 1.415, 2.001], [2.001, 7.075, 2.001], [2.001, 1.415, 2.001], [0.0, 0.0, 2.001], [0.0, 5.66, 2.001], [4.002, 0.0, 2.001], [4.002, 5.66, 2.001], [0.0, 9.905, 4.002], [0.0, 4.245, 4.002], [4.002, 9.905, 4.002], [4.002, 4.245, 4.002], [2.001, 2.83, 4.002], [2.001, 8.49, 4.002], [6.004, 2.83, 4.002], [6.004, 8.49, 4.002], [2.001, 1.415, 6.004], [2.001, 7.075, 6.004], [6.004, 1.415, 6.004], [6.004, 7.075, 6.004], [4.002, 5.66, 6.004], [4.002, 0.0, 6.004], [0.0, 5.66, 6.004], [0.0, 0.0, 6.004], [4.014, 4.237, 7.942], [8.015, 9.824, 7.987], [4.008, 9.853, 7.988], [0.005, 4.295, 8.025], [1.988, 2.886, 7.969], [6.039, 2.82, 8.004], [2.02, 8.438, 8.068], [5.99, 8.436, 8.076], [7.989, 0.151, 9.666], [4.053, 11.408, 9.791], [3.956, 5.796, 9.816], [2.01, 1.392, 9.97], [0.007, 5.714, 10.086], [6.045, 1.407, 10.008], [5.98, 7.091, 10.171], [2.026, 7.167, 10.194], [4.108, 4.041, 11.525], [7.907, 3.959, 11.818], [3.838, 10.591, 12.183], [2.48, 2.173, 12.292], [5.163, 6.789, 12.793], [7.799, 9.8, 12.797], [3.187, 8.178, 13.131], [5.865, 4.446, 13.328], [2.272, 6.017, 13.471], [5.046, 2.174, 13.652], [5.745, 11.217, 13.995], [0.513, 7.587, 14.039], [3.14, 3.777, 13.947], [3.136, 0.923, 14.09], [0.498, 4.701, 14.244], [5.824, 8.387, 14.313], [6.704, 6.188, 14.787], [1.342, 2.332, 14.695], [4.001, 9.833, 14.907], [1.528, 10.017, 14.886], [4.197, 6.199, 14.915], [6.985, 2.35, 15.01], [7.661, 11.451, 15.446], [2.362, 7.742, 15.501], [5.045, 3.913, 15.508], [5.032, 1.111, 15.921], [7.636, 8.651, 15.985], [2.3, 4.858, 15.972], [4.996, 7.803, 16.553], [2.251, 0.27, 16.547], [7.674, 4.007, 16.585], [5.806, 10.137, 16.63], [3.122, 2.524, 16.472], [0.455, 6.338, 16.581], [3.127, 9.375, 17.202], [0.455, 1.818, 17.353], [5.803, 5.585, 17.21], [0.46, 10.3, 17.611], [5.785, 2.77, 17.613], [3.138, 6.53, 17.591], [6.859, 8.033, 18.255], [4.168, 0.516, 18.227], [1.551, 4.263, 18.241], [1.331, 8.043, 18.241], [6.657, 0.495, 18.274], [4.005, 4.271, 18.244], [2.335, 2.032, 18.857], [7.65, 5.806, 18.859], [4.976, 9.594, 18.868], [2.308, 10.53, 19.314], [7.651, 2.972, 19.356], [4.985, 6.744, 19.299], [7.664, 9.677, 19.926], [4.982, 2.14, 19.929], [2.303, 5.911, 19.914], [0.472, 0.682, 19.984], [5.803, 4.482, 19.934], [3.144, 8.243, 19.899], [5.823, 11.264, 20.58], [3.14, 3.708, 20.565], [0.476, 7.481, 20.566], [3.148, 0.881, 20.926], [0.463, 4.65, 20.932], [5.801, 8.43, 20.928], [1.579, 9.933, 21.612], [6.85, 2.409, 21.644], [4.184, 6.173, 21.589], [4.002, 9.94, 21.589], [1.328, 2.389, 21.64], [6.65, 6.17, 21.61]]}}, {"contact_face": "(110)", "contact_strains_percent": [-1.3, -1.3], "area_angstrom2": 90.6, "formula": "Be57Rh49Si42Te56", "electron_barrier_eV": 1.9, "hole_barrier_eV": 0.51, "interface_energy_J_per_m2": 1.53, "k_mesh": [4, 2, 1], "largest_force_eV_per_angstrom": 0.11, "relaxation_settled": true, "thickest_mixed_layer_angstrom": 1.0, "contact_atoms": 91, "contact_atoms_over_3.6_angstrom_from_the_semiconductors": 55, "structure_from_the_learned_potential": {"lattice_angstrom": [[8.005, 0.0, 0.0], [0.0, 11.32, 0.0], [1.495, 5.151, 41.311]], "species": ["Si", "Si", "Si", "Si", "Si", "Si", "Rh", "Rh", "Rh", "Si", "Si", "Si", "Rh", "Rh", "Rh", "Rh", "Rh", "Rh", "Si", "Si", "Si", "Rh", "Rh", "Rh", "Be", "Be", "Be", "Rh", "Te", "Te", "Te", "Be", "Te", "Te", "Te", "Te", "Te", "Be", "Be", "Be", "Be", "Te", "Te", "Be", "Be", "Te", "Te", "Be", "Be", "Be", "Be", "Be", "Be", "Te", "Te", "Te", "Te", "Te", "Te", "Te", "Te", "Be", "Be", "Be", "Be", "Te", "Te", "Te", "Te", "Be", "Be", "Be", "Be", "Te", "Te", "Te", "Te", "Be", "Be", "Be", "Be", "Te", "Te", "Te", "Te", "Be", "Be", "Be", "Be", "Te", "Te", "Te", "Te", "Be", "Be", "Be", "Be", "Te", "Te", "Te", "Te", "Be", "Be", "Be", "Be", "Te", "Te", "Te", "Te", "Be", "Be", "Be", "Be", "Te", "Te", "Te", "Te", "Be", "Be", "Be", "Be", "Be", "Be", "Be", "Be", "Te", "Te", "Te", "Te", "Te", "Te", "Te", "Te", "Be", "Be", "Be", "Be", "Be", "Rh", "Rh", "Rh", "Si", "Si", "Si", "Rh", "Rh", "Rh", "Rh", "Rh", "Rh", "Si", "Si", "Si", "Rh", "Rh", "Rh", "Si", "Si", "Si", "Si", "Si", "Si", "Si", "Si", "Si", "Rh", "Rh", "Rh", "Rh", "Rh", "Rh", "Rh", "Rh", "Rh", "Rh", "Rh", "Rh", "Si", "Si", "Si", "Si", "Si", "Si", "Si", "Si", "Si", "Si", "Si", "Si", "Rh", "Rh", "Rh", "Rh", "Rh", "Rh", "Rh", "Rh", "Rh", "Rh", "Rh", "Rh", "Si", "Si", "Si"], "cartesian_positions_angstrom": [[0.398, 1.864, -18.602], [5.753, 5.643, -18.541], [3.064, 9.398, -18.535], [5.807, 8.483, -18.124], [0.438, 4.669, -18.106], [3.111, 0.961, -18.078], [7.628, 6.964, -17.612], [4.937, 10.805, -17.602], [2.265, 3.186, -17.566], [0.456, 9.274, -17.474], [5.71, 1.779, -17.441], [3.161, 5.56, -17.294], [7.626, 0.169, -17.087], [4.939, 4.02, -16.871], [2.308, 7.779, -16.749], [5.027, 6.858, -16.484], [2.284, 10.578, -16.517], [7.584, 2.953, -16.483], [4.157, 9.179, -16.026], [6.846, 5.262, -16.013], [1.369, 1.47, -15.951], [1.235, 5.214, -15.889], [6.577, 9.124, -15.876], [3.87, 1.608, -15.751], [3.016, 3.732, -15.48], [5.882, 11.201, -15.471], [0.862, 9.048, -15.119], [0.176, 11.126, -14.49], [6.182, 1.916, -14.254], [2.045, 7.109, -14.08], [6.141, 7.276, -14.041], [0.037, 5.76, -13.943], [2.299, 1.198, -13.584], [4.004, 4.365, -12.136], [8.009, 9.941, -12.068], [4.037, 9.902, -12.069], [8.005, 4.302, -11.991], [5.946, 2.97, -11.962], [2.051, 2.976, -11.898], [2.035, 8.613, -11.844], [5.982, 8.564, -11.845], [5.994, 1.426, -10.063], [2.01, 7.068, -9.984], [4.002, 11.29, -10.059], [8.008, 11.361, -10.046], [6.011, 7.055, -9.968], [2.01, 1.436, -9.975], [4.005, 5.63, -10.055], [0.008, 5.671, -9.968], [5.995, 2.816, -8.025], [2.008, 8.505, -7.998], [6.002, 8.501, -7.993], [2.011, 2.835, -7.983], [8.005, 9.922, -8.028], [4.007, 4.247, -8.012], [4.008, 9.919, -8.009], [8.005, 4.231, -7.991], [6.004, 7.075, -6.004], [6.004, 1.415, -6.004], [2.001, 7.075, -6.004], [2.001, 1.415, -6.004], [0.0, 0.0, -6.004], [0.0, 5.66, -6.004], [4.002, 0.0, -6.004], [4.002, 5.66, -6.004], [0.0, 9.905, -4.002], [0.0, 4.245, -4.002], [4.002, 9.905, -4.002], [4.002, 4.245, -4.002], [2.001, 2.83, -4.002], [2.001, 8.49, -4.002], [6.004, 2.83, -4.002], [6.004, 8.49, -4.002], [2.001, 1.415, -2.001], [2.001, 7.075, -2.001], [6.004, 1.415, -2.001], [6.004, 7.075, -2.001], [4.002, 5.66, -2.001], [4.002, 0.0, -2.001], [0.0, 5.66, -2.001], [0.0, 0.0, -2.001], [4.002, 4.245, 0.0], [4.002, 9.905, 0.0], [0.0, 4.245, 0.0], [0.0, 9.905, 0.0], [6.004, 8.49, 0.0], [6.004, 2.83, 0.0], [2.001, 8.49, 0.0], [2.001, 2.83, 0.0], [6.004, 7.075, 2.001], [6.004, 1.415, 2.001], [2.001, 7.075, 2.001], [2.001, 1.415, 2.001], [0.0, 0.0, 2.001], [0.0, 5.66, 2.001], [4.002, 0.0, 2.001], [4.002, 5.66, 2.001], [0.0, 9.905, 4.002], [0.0, 4.245, 4.002], [4.002, 9.905, 4.002], [4.002, 4.245, 4.002], [2.001, 2.83, 4.002], [2.001, 8.49, 4.002], [6.004, 2.83, 4.002], [6.004, 8.49, 4.002], [2.001, 1.415, 6.004], [2.001, 7.075, 6.004], [6.004, 1.415, 6.004], [6.004, 7.075, 6.004], [4.002, 5.66, 6.004], [4.002, 0.0, 6.004], [0.0, 5.66, 6.004], [0.0, 0.0, 6.004], [4.002, 4.202, 7.942], [7.993, 9.909, 7.975], [0.008, 4.225, 8.028], [3.993, 9.932, 8.023], [6.024, 2.823, 8.025], [5.982, 8.494, 8.004], [1.989, 8.482, 8.02], [1.992, 2.805, 8.069], [3.966, 5.932, 9.627], [7.956, 5.827, 9.86], [0.044, 11.308, 9.938], [4.054, 11.342, 10.038], [5.977, 7.161, 10.002], [6.066, 1.425, 10.099], [1.969, 7.165, 10.044], [2.008, 1.349, 10.228], [3.841, 4.246, 11.576], [0.247, 9.799, 11.954], [4.36, 9.809, 12.039], [7.941, 4.682, 12.188], [5.559, 2.586, 12.235], [2.092, 1.44, 12.856], [1.982, 4.181, 13.318], [4.554, 0.534, 13.356], [7.303, 7.993, 13.425], [6.404, 10.319, 13.717], [3.797, 2.661, 13.781], [1.045, 6.508, 13.848], [4.577, 5.088, 13.864], [1.903, 8.695, 13.925], [7.234, 1.237, 13.917], [6.472, 3.461, 14.223], [1.074, 10.999, 14.282], [3.732, 7.187, 14.541], [3.726, 10.034, 14.737], [1.101, 2.488, 14.769], [6.426, 6.314, 14.785], [5.566, 8.527, 15.265], [2.898, 0.954, 15.238], [0.259, 4.768, 15.373], [2.73, 4.721, 15.489], [8.008, 8.591, 15.524], [5.38, 1.012, 15.502], [1.9, 6.972, 16.058], [4.628, 3.237, 16.036], [7.24, 10.785, 16.043], [7.282, 2.321, 16.429], [1.945, 9.861, 16.45], [4.609, 6.101, 16.496], [7.244, 6.914, 17.1], [1.952, 3.105, 17.095], [4.592, 10.686, 17.089], [6.455, 4.532, 17.062], [1.116, 0.756, 17.048], [3.785, 8.397, 17.127], [1.101, 5.341, 17.762], [3.77, 1.569, 17.773], [6.436, 9.126, 17.816], [3.8, 4.403, 18.14], [6.459, 0.642, 18.123], [1.116, 8.177, 18.112], [5.393, 6.658, 18.759], [0.07, 2.886, 18.748], [2.705, 10.445, 18.78], [2.921, 6.674, 18.77], [5.591, 2.874, 18.786], [0.241, 10.442, 18.789], [1.924, 1.35, 19.375], [4.58, 8.905, 19.406], [7.265, 5.122, 19.374], [1.957, 4.185, 19.809], [4.586, 0.412, 19.852], [7.269, 7.987, 19.835], [4.614, 5.018, 20.438], [7.27, 1.252, 20.441], [1.933, 8.806, 20.439], [3.794, 2.652, 20.45], [6.426, 10.271, 20.478], [1.111, 6.473, 20.42], [6.448, 3.44, 21.096], [1.095, 11.002, 21.086], [3.768, 7.24, 21.098], [1.126, 2.522, 21.426], [3.769, 10.072, 21.467], [6.44, 6.31, 21.41], [2.782, 4.75, 22.045], [5.382, 1.003, 22.205], [0.059, 8.554, 22.116], [0.255, 4.788, 22.045], [2.931, 0.995, 22.177], [5.581, 8.566, 22.143]]}, "structure_relaxed_in_r2scan": {"lattice_angstrom": [[8.005, 0.0, 0.0], [0.0, 11.32, 0.0], [1.519, 5.143, 41.318]], "species": ["Si", "Si", "Si", "Si", "Si", "Si", "Rh", "Rh", "Rh", "Si", "Si", "Si", "Rh", "Rh", "Rh", "Rh", "Rh", "Rh", "Si", "Si", "Si", "Rh", "Rh", "Rh", "Be", "Be", "Be", "Rh", "Te", "Te", "Te", "Be", "Te", "Te", "Te", "Te", "Te", "Be", "Be", "Be", "Be", "Te", "Te", "Be", "Be", "Te", "Te", "Be", "Be", "Be", "Be", "Be", "Be", "Te", "Te", "Te", "Te", "Te", "Te", "Te", "Te", "Be", "Be", "Be", "Be", "Te", "Te", "Te", "Te", "Be", "Be", "Be", "Be", "Te", "Te", "Te", "Te", "Be", "Be", "Be", "Be", "Te", "Te", "Te", "Te", "Be", "Be", "Be", "Be", "Te", "Te", "Te", "Te", "Be", "Be", "Be", "Be", "Te", "Te", "Te", "Te", "Be", "Be", "Be", "Be", "Te", "Te", "Te", "Te", "Be", "Be", "Be", "Be", "Te", "Te", "Te", "Te", "Be", "Be", "Be", "Be", "Be", "Be", "Be", "Be", "Te", "Te", "Te", "Te", "Te", "Te", "Te", "Te", "Be", "Be", "Be", "Be", "Be", "Rh", "Rh", "Rh", "Si", "Si", "Si", "Rh", "Rh", "Rh", "Rh", "Rh", "Rh", "Si", "Si", "Si", "Rh", "Rh", "Rh", "Si", "Si", "Si", "Si", "Si", "Si", "Si", "Si", "Si", "Rh", "Rh", "Rh", "Rh", "Rh", "Rh", "Rh", "Rh", "Rh", "Rh", "Rh", "Rh", "Si", "Si", "Si", "Si", "Si", "Si", "Si", "Si", "Si", "Si", "Si", "Si", "Rh", "Rh", "Rh", "Rh", "Rh", "Rh", "Rh", "Rh", "Rh", "Rh", "Rh", "Rh", "Si", "Si", "Si"], "cartesian_positions_angstrom": [[0.379, 1.86, -18.606], [5.762, 5.643, -18.549], [3.05, 9.414, -18.534], [5.814, 8.523, -18.126], [0.432, 4.687, -18.125], [3.094, 0.962, -18.108], [7.658, 7.003, -17.621], [4.923, 10.792, -17.582], [2.244, 3.203, -17.561], [0.489, 9.325, -17.468], [5.694, 1.798, -17.458], [3.157, 5.608, -17.269], [7.598, 0.196, -17.083], [4.931, 4.051, -16.867], [2.332, 7.825, -16.713], [5.076, 6.879, -16.521], [2.306, 10.626, -16.482], [7.564, 2.959, -16.474], [4.159, 9.221, -15.969], [6.848, 5.284, -16.021], [1.354, 1.503, -15.945], [1.223, 5.202, -15.891], [6.586, 9.109, -15.856], [3.878, 1.628, -15.771], [3.013, 3.742, -15.476], [5.916, 11.18, -15.438], [0.86, 9.038, -15.113], [0.207, 11.095, -14.501], [6.157, 1.943, -14.273], [2.038, 7.033, -14.071], [6.111, 7.244, -14.058], [0.017, 5.725, -13.919], [2.331, 1.195, -13.579], [4.003, 4.363, -12.111], [8.012, 9.912, -12.076], [4.031, 9.881, -12.069], [8.007, 4.282, -11.978], [5.943, 2.975, -11.946], [2.059, 2.954, -11.89], [2.026, 8.571, -11.875], [5.987, 8.572, -11.82], [5.991, 1.413, -10.064], [2.008, 7.06, -9.988], [3.998, 11.284, -10.052], [8.005, 11.342, -10.05], [6.011, 7.052, -9.967], [2.008, 1.423, -9.971], [4.004, 5.628, -10.038], [0.008, 5.667, -9.963], [5.996, 2.815, -8.025], [2.005, 8.501, -8.001], [6.004, 8.5, -7.991], [2.009, 2.833, -7.982], [8.003, 9.917, -8.029], [4.006, 4.245, -8.008], [4.006, 9.913, -8.011], [8.004, 4.231, -7.992], [6.004, 7.075, -6.004], [6.004, 1.415, -6.004], [2.001, 7.075, -6.004], [2.001, 1.415, -6.004], [0.0, 0.0, -6.004], [0.0, 5.66, -6.004], [4.002, 0.0, -6.004], [4.002, 5.66, -6.004], [0.0, 9.905, -4.002], [0.0, 4.245, -4.002], [4.002, 9.905, -4.002], [4.002, 4.245, -4.002], [2.001, 2.83, -4.002], [2.001, 8.49, -4.002], [6.004, 2.83, -4.002], [6.004, 8.49, -4.002], [2.001, 1.415, -2.001], [2.001, 7.075, -2.001], [6.004, 1.415, -2.001], [6.004, 7.075, -2.001], [4.002, 5.66, -2.001], [4.002, 0.0, -2.001], [0.0, 5.66, -2.001], [0.0, 0.0, -2.001], [4.002, 4.245, 0.0], [4.002, 9.905, 0.0], [0.0, 4.245, 0.0], [0.0, 9.905, 0.0], [6.004, 8.49, 0.0], [6.004, 2.83, 0.0], [2.001, 8.49, 0.0], [2.001, 2.83, 0.0], [6.004, 7.075, 2.001], [6.004, 1.415, 2.001], [2.001, 7.075, 2.001], [2.001, 1.415, 2.001], [0.0, 0.0, 2.001], [0.0, 5.66, 2.001], [4.002, 0.0, 2.001], [4.002, 5.66, 2.001], [0.0, 9.905, 4.002], [0.0, 4.245, 4.002], [4.002, 9.905, 4.002], [4.002, 4.245, 4.002], [2.001, 2.83, 4.002], [2.001, 8.49, 4.002], [6.004, 2.83, 4.002], [6.004, 8.49, 4.002], [2.001, 1.415, 6.004], [2.001, 7.075, 6.004], [6.004, 1.415, 6.004], [6.004, 7.075, 6.004], [4.002, 5.66, 6.004], [4.002, 0.0, 6.004], [0.0, 5.66, 6.004], [0.0, 0.0, 6.004], [4.001, 4.208, 7.942], [7.997, 9.903, 7.976], [0.003, 4.218, 8.028], [3.995, 9.924, 8.024], [6.016, 2.819, 8.022], [5.991, 8.497, 7.999], [1.993, 8.484, 8.009], [1.994, 2.806, 8.059], [3.991, 5.926, 9.646], [7.964, 5.834, 9.832], [0.025, 11.313, 9.928], [4.026, 11.348, 10.031], [6.002, 7.176, 10.006], [6.046, 1.412, 10.09], [1.986, 7.15, 10.025], [1.987, 1.355, 10.212], [3.866, 4.217, 11.508], [0.261, 9.804, 11.974], [4.396, 9.851, 12.041], [7.927, 4.622, 12.187], [5.55, 2.601, 12.226], [2.115, 1.436, 12.86], [1.993, 4.2, 13.32], [4.548, 0.575, 13.373], [7.258, 7.956, 13.417], [6.418, 10.325, 13.718], [3.786, 2.692, 13.789], [0.993, 6.492, 13.823], [4.55, 5.114, 13.803], [1.906, 8.663, 13.963], [7.218, 1.247, 13.903], [6.481, 3.449, 14.216], [1.065, 10.988, 14.269], [3.718, 7.175, 14.54], [3.726, 10.036, 14.7], [1.085, 2.482, 14.765], [6.384, 6.299, 14.796], [5.54, 8.517, 15.271], [2.897, 0.964, 15.245], [0.24, 4.766, 15.392], [2.694, 4.723, 15.484], [8.012, 8.593, 15.51], [5.386, 0.995, 15.5], [1.893, 6.98, 16.05], [4.62, 3.239, 16.033], [7.251, 10.793, 16.063], [7.274, 2.318, 16.44], [1.946, 9.86, 16.446], [4.593, 6.086, 16.493], [7.263, 6.914, 17.09], [1.963, 3.111, 17.101], [4.6, 10.683, 17.102], [6.462, 4.537, 17.058], [1.135, 0.767, 17.026], [3.788, 8.393, 17.113], [1.104, 5.349, 17.764], [3.786, 1.571, 17.768], [6.445, 9.133, 17.792], [3.799, 4.403, 18.135], [6.472, 0.647, 18.142], [1.128, 8.183, 18.115], [5.407, 6.658, 18.753], [0.08, 2.888, 18.74], [2.716, 10.453, 18.766], [2.929, 6.674, 18.782], [5.594, 2.882, 18.784], [0.247, 10.437, 18.786], [1.927, 1.351, 19.369], [4.584, 8.905, 19.394], [7.263, 5.126, 19.373], [1.955, 4.189, 19.82], [4.606, 0.412, 19.867], [7.274, 7.98, 19.837], [4.62, 5.022, 20.435], [7.268, 1.254, 20.453], [1.946, 8.804, 20.442], [3.792, 2.66, 20.451], [6.438, 10.25, 20.484], [1.104, 6.466, 20.422], [6.442, 3.446, 21.094], [1.105, 11.002, 21.085], [3.766, 7.233, 21.097], [1.123, 2.521, 21.428], [3.787, 10.06, 21.47], [6.438, 6.313, 21.438], [2.782, 4.739, 22.07], [5.382, 1.004, 22.216], [0.072, 8.55, 22.13], [0.256, 4.796, 22.047], [2.941, 0.979, 22.133], [5.59, 8.56, 22.161]]}}, {"contact_face": "(110)", "contact_strains_percent": [4.7, 4.7], "area_angstrom2": 68.0, "formula": "Be37Rh31Si26Te39", "electron_barrier_eV": 1.78, "hole_barrier_eV": 0.62, "interface_energy_J_per_m2": 1.53, "k_mesh": [4, 4, 1], "largest_force_eV_per_angstrom": 0.087, "relaxation_settled": true, "thickest_mixed_layer_angstrom": 0.1, "contact_atoms": 57, "contact_atoms_over_3.6_angstrom_from_the_semiconductors": 33, "structure_from_the_learned_potential": {"lattice_angstrom": [[4.002, 5.66, 0.0], [-8.005, 5.66, 0.0], [1.374, -2.764, 37.47]], "species": ["Rh", "Rh", "Si", "Si", "Si", "Si", "Si", "Si", "Si", "Rh", "Rh", "Si", "Rh", "Rh", "Rh", "Rh", "Be", "Rh", "Si", "Be", "Te", "Be", "Te", "Te", "Te", "Te", "Be", "Te", "Be", "Be", "Be", "Be", "Be", "Te", "Te", "Te", "Te", "Te", "Te", "Be", "Be", "Be", "Te", "Te", "Te", "Be", "Be", "Be", "Te", "Te", "Te", "Be", "Be", "Be", "Te", "Te", "Te", "Be", "Be", "Be", "Te", "Te", "Te", "Be", "Be", "Be", "Te", "Te", "Te", "Be", "Be", "Be", "Te", "Te", "Te", "Be", "Be", "Be", "Te", "Te", "Te", "Be", "Be", "Be", "Be", "Be", "Be", "Te", "Te", "Te", "Te", "Te", "Te", "Be", "Rh", "Si", "Rh", "Rh", "Rh", "Rh", "Rh", "Si", "Rh", "Rh", "Si", "Si", "Si", "Si", "Si", "Si", "Si", "Rh", "Rh", "Rh", "Rh", "Rh", "Rh", "Rh", "Rh", "Si", "Si", "Si", "Si", "Si", "Si", "Si", "Si", "Rh", "Rh", "Rh", "Rh", "Rh", "Rh"], "cartesian_positions_angstrom": [[2.476, 5.759, -16.456], [-1.571, 8.514, -16.347], [0.166, 4.954, -16.299], [-3.873, 7.812, -16.271], [1.129, 7.715, -15.775], [-2.787, 10.638, -15.702], [-3.704, 4.944, -15.258], [0.103, 2.188, -15.156], [2.434, 4.011, -14.725], [-5.664, 7.295, -14.687], [-1.41, 4.138, -14.543], [-1.497, 6.809, -14.494], [0.907, 5.798, -14.147], [-3.101, 8.758, -14.059], [3.842, 5.822, -13.953], [-0.003, 8.619, -13.94], [-5.755, 5.143, -13.435], [-3.47, 6.076, -13.297], [-1.784, 1.953, -13.313], [-5.139, 7.688, -12.544], [0.054, 4.255, -12.181], [-2.004, 8.497, -12.028], [-4.109, 9.893, -11.82], [-4.068, 4.199, -11.581], [2.017, 7.071, -10.163], [-5.993, 7.11, -10.073], [-0.017, 5.66, -10.115], [-2.015, 7.071, -10.021], [-3.982, 11.418, -9.838], [-4.04, 5.769, -9.721], [-1.975, 2.778, -8.084], [-6.019, 8.513, -8.038], [-1.994, 8.489, -7.995], [-0.01, 4.259, -8.063], [-3.994, 9.895, -7.967], [-3.983, 4.2, -7.913], [-2.001, 7.075, -6.004], [-6.004, 7.075, -6.004], [-2.001, 1.415, -6.004], [-4.002, 5.66, -6.004], [-8.005, 5.66, -6.004], [0.0, 5.66, -6.004], [-4.002, 4.245, -4.002], [-4.002, 9.905, -4.002], [0.0, 4.245, -4.002], [-2.001, 8.49, -4.002], [-6.004, 8.49, -4.002], [-2.001, 2.83, -4.002], [-2.001, 7.075, -2.001], [-6.004, 7.075, -2.001], [-2.001, 1.415, -2.001], [-4.002, 5.66, -2.001], [-8.005, 5.66, -2.001], [0.0, 5.66, -2.001], [-4.002, 4.245, 0.0], [-4.002, 9.905, 0.0], [0.0, 4.245, 0.0], [-2.001, 8.49, 0.0], [-6.004, 8.49, 0.0], [-2.001, 2.83, 0.0], [-2.001, 7.075, 2.001], [-6.004, 7.075, 2.001], [-2.001, 1.415, 2.001], [-4.002, 5.66, 2.001], [-8.005, 5.66, 2.001], [0.0, 5.66, 2.001], [-4.002, 4.245, 4.002], [-4.002, 9.905, 4.002], [0.0, 4.245, 4.002], [-2.001, 8.49, 4.002], [-6.004, 8.49, 4.002], [-2.001, 2.83, 4.002], [-2.001, 7.075, 6.004], [-6.004, 7.075, 6.004], [-2.001, 1.415, 6.004], [-4.002, 5.66, 6.004], [-8.005, 5.66, 6.004], [0.0, 5.66, 6.004], [-4.001, 4.222, 7.972], [-0.004, 4.205, 7.982], [-4.004, 9.921, 7.988], [-2.016, 8.517, 7.992], [-5.988, 8.496, 8.032], [-2.013, 2.806, 8.052], [-0.044, 5.806, 9.758], [-3.994, 5.742, 9.84], [-4.009, 11.39, 9.917], [-2.017, 7.149, 10.014], [-5.998, 7.127, 10.074], [1.989, 7.06, 10.128], [-3.842, 9.844, 11.929], [-4.198, 4.59, 12.019], [-0.503, 4.716, 12.077], [-5.216, 7.804, 12.456], [-2.377, 6.472, 12.935], [1.932, 6.834, 13.122], [1.823, 4.329, 13.185], [-3.622, 2.807, 13.877], [-7.871, 5.884, 13.914], [-0.719, 3.007, 13.976], [-4.974, 6.113, 13.999], [-6.515, 7.83, 14.524], [-4.058, 8.721, 14.585], [-0.162, 5.765, 14.63], [-2.49, 4.872, 14.622], [-1.664, 7.728, 14.858], [2.54, 4.912, 15.322], [-6.449, 4.876, 15.554], [-2.471, 2.097, 15.725], [-4.223, 6.85, 16.158], [-0.217, 4.009, 16.256], [-4.162, 4.431, 16.275], [-0.163, 1.639, 16.332], [1.3, 5.782, 17.084], [-2.603, 8.511, 16.961], [-1.639, 5.762, 17.111], [-5.598, 8.641, 17.072], [-2.225, 2.944, 17.931], [-6.253, 5.728, 17.843], [-0.482, 7.813, 17.807], [-4.5, 10.695, 17.904], [0.605, 2.128, 18.508], [-3.452, 4.961, 18.459], [-0.513, 4.893, 18.962], [-4.388, 7.743, 18.856], [1.781, 6.829, 19.551], [-2.195, 9.696, 19.546], [1.812, 4.426, 19.507], [-2.095, 7.315, 19.517], [-0.634, 2.902, 20.389], [-4.64, 5.795, 20.258], [-3.588, 2.998, 20.412], [-7.651, 5.839, 20.349]]}, "structure_relaxed_in_r2scan": {"lattice_angstrom": [[4.002, 5.66, 0.0], [-8.005, 5.66, 0.0], [1.389, -2.759, 37.423]], "species": ["Rh", "Rh", "Si", "Si", "Si", "Si", "Si", "Si", "Si", "Rh", "Rh", "Si", "Rh", "Rh", "Rh", "Rh", "Be", "Rh", "Si", "Be", "Te", "Be", "Te", "Te", "Te", "Te", "Be", "Te", "Be", "Be", "Be", "Be", "Be", "Te", "Te", "Te", "Te", "Te", "Te", "Be", "Be", "Be", "Te", "Te", "Te", "Be", "Be", "Be", "Te", "Te", "Te", "Be", "Be", "Be", "Te", "Te", "Te", "Be", "Be", "Be", "Te", "Te", "Te", "Be", "Be", "Be", "Te", "Te", "Te", "Be", "Be", "Be", "Te", "Te", "Te", "Be", "Be", "Be", "Te", "Te", "Te", "Be", "Be", "Be", "Be", "Be", "Be", "Te", "Te", "Te", "Te", "Te", "Te", "Be", "Rh", "Si", "Rh", "Rh", "Rh", "Rh", "Rh", "Si", "Rh", "Rh", "Si", "Si", "Si", "Si", "Si", "Si", "Si", "Rh", "Rh", "Rh", "Rh", "Rh", "Rh", "Rh", "Rh", "Si", "Si", "Si", "Si", "Si", "Si", "Si", "Si", "Rh", "Rh", "Rh", "Rh", "Rh", "Rh"], "cartesian_positions_angstrom": [[2.438, 5.732, -16.431], [-1.592, 8.516, -16.306], [0.155, 4.917, -16.274], [-3.901, 7.786, -16.22], [1.153, 7.69, -15.75], [-2.768, 10.619, -15.679], [-3.782, 4.898, -15.241], [0.063, 2.184, -15.137], [2.452, 3.966, -14.713], [-5.728, 7.251, -14.672], [-1.389, 4.123, -14.502], [-1.508, 6.823, -14.487], [0.922, 5.76, -14.126], [-3.208, 8.762, -14.051], [3.837, 5.8, -13.95], [0.018, 8.584, -13.925], [-5.8, 5.138, -13.386], [-3.468, 6.072, -13.328], [-1.763, 1.914, -13.279], [-5.208, 7.665, -12.546], [0.061, 4.222, -12.171], [-1.95, 8.488, -12.082], [-4.048, 9.906, -11.785], [-4.014, 4.195, -11.594], [2.006, 7.085, -10.14], [-5.977, 7.119, -10.058], [-0.036, 5.657, -10.126], [-2.0, 7.093, -10.02], [-3.969, 11.444, -9.837], [-4.026, 5.788, -9.738], [-1.971, 2.79, -8.061], [-6.01, 8.519, -8.034], [-1.99, 8.499, -8.0], [-0.002, 4.264, -8.062], [-3.991, 9.912, -7.972], [-3.974, 4.213, -7.93], [-2.001, 7.075, -6.004], [-6.004, 7.075, -6.004], [-2.001, 1.415, -6.004], [-4.002, 5.66, -6.004], [-8.005, 5.66, -6.004], [0.0, 5.66, -6.004], [-4.002, 4.245, -4.002], [-4.002, 9.905, -4.002], [0.0, 4.245, -4.002], [-2.001, 8.49, -4.002], [-6.004, 8.49, -4.002], [-2.001, 2.83, -4.002], [-2.001, 7.075, -2.001], [-6.004, 7.075, -2.001], [-2.001, 1.415, -2.001], [-4.002, 5.66, -2.001], [-8.005, 5.66, -2.001], [0.0, 5.66, -2.001], [-4.002, 4.245, 0.0], [-4.002, 9.905, 0.0], [0.0, 4.245, 0.0], [-2.001, 8.49, 0.0], [-6.004, 8.49, 0.0], [-2.001, 2.83, 0.0], [-2.001, 7.075, 2.001], [-6.004, 7.075, 2.001], [-2.001, 1.415, 2.001], [-4.002, 5.66, 2.001], [-8.005, 5.66, 2.001], [0.0, 5.66, 2.001], [-4.002, 4.245, 4.002], [-4.002, 9.905, 4.002], [0.0, 4.245, 4.002], [-2.001, 8.49, 4.002], [-6.004, 8.49, 4.002], [-2.001, 2.83, 4.002], [-2.001, 7.075, 6.004], [-6.004, 7.075, 6.004], [-2.001, 1.415, 6.004], [-4.002, 5.66, 6.004], [-8.005, 5.66, 6.004], [0.0, 5.66, 6.004], [-4.009, 4.22, 7.97], [-0.008, 4.205, 7.984], [-4.007, 9.909, 7.985], [-2.019, 8.503, 7.984], [-5.995, 8.489, 8.026], [-2.015, 2.819, 8.031], [-0.06, 5.798, 9.764], [-3.999, 5.738, 9.836], [-4.023, 11.36, 9.923], [-2.026, 7.138, 9.994], [-6.012, 7.1, 10.058], [1.985, 7.044, 10.101], [-3.809, 9.813, 11.937], [-4.212, 4.598, 12.045], [-0.451, 4.752, 12.117], [-5.277, 7.812, 12.435], [-2.398, 6.417, 12.98], [1.972, 6.866, 13.084], [1.861, 4.343, 13.22], [-3.565, 2.798, 13.895], [-7.871, 5.893, 13.92], [-0.707, 3.028, 13.987], [-4.987, 6.18, 14.012], [-6.499, 7.849, 14.591], [-4.028, 8.781, 14.576], [-0.146, 5.776, 14.63], [-2.449, 4.839, 14.644], [-1.619, 7.746, 14.87], [2.541, 4.962, 15.348], [-6.441, 4.863, 15.545], [-2.458, 2.08, 15.738], [-4.235, 6.859, 16.157], [-0.197, 4.02, 16.274], [-4.163, 4.436, 16.229], [-0.159, 1.651, 16.333], [1.286, 5.791, 17.114], [-2.61, 8.495, 16.947], [-1.646, 5.745, 17.11], [-5.606, 8.678, 17.042], [-2.22, 2.944, 17.919], [-6.233, 5.745, 17.812], [-0.477, 7.801, 17.81], [-4.49, 10.696, 17.919], [0.618, 2.139, 18.511], [-3.466, 4.95, 18.438], [-0.528, 4.876, 18.971], [-4.395, 7.723, 18.826], [1.794, 6.823, 19.539], [-2.181, 9.699, 19.515], [1.794, 4.409, 19.502], [-2.1, 7.323, 19.498], [-0.647, 2.889, 20.405], [-4.647, 5.796, 20.231], [-3.594, 3.012, 20.368], [-7.664, 5.832, 20.295]]}}], "notes_on_the_results": {"notes": ["the search could add or remove atoms at the chemical potentials given, as if from a reservoir, and the interface energy includes what that gained; had the two crystals been their only source, with pure elements left over, the same cells would give 2.09 J/m², or less if those elements reacted in turn"]}, "run_times": ["structure search with the learned potential PET-MAD, 3 runs (133 to 204 atoms): 929 to 1,178 s each on 16 vCPUs (AMD EPYC).", "r²SCAN relaxation in our DFT code, 3 runs (133 to 204 atoms): 226 to 337 s each on 16 vCPUs (AMD EPYC, Intel Xeon).", "r²SCAN single point in our DFT code (189 atoms): 643 s on 16 vCPUs (AMD EPYC).", "r²SCAN single point in our DFT code, 2 runs (133 to 204 atoms): 139 to 181 s each on 16 vCPUs (AMD EPYC)."]}